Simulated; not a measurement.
{"formula": "Ag2Mn3(P2O7)2", "space_group": "P-1", "property": "magnetic ground state among collinear orders", "method": {"name": "r²SCAN+U (U = 1.7 eV on Mn)", "program": "dft", "known_error": "On oxides and halides with a U in our tests, it told rightly whether a magnet has a net moment or is an antiferromagnet in 158 of 184, missed measured ordered moments by 0.3 μB on average, and gave an order to 10 of 11 that really have none. Its competing phases and elements may have used one too. Put on one zero, their energies agreed within 0.13 meV per atom in nine of ten, but about one magnetic run in fifty ended in another state."}, "notes": ["The moments are spins alone, and a site's is that within a sphere whose radius is about 0.4 of its atom's shortest bond.", "A label such as Mn1 counts that element's sites, in the structure's order.", "In our tests on oxides of divalent Mn or Ni, the gap in r²SCAN with a U was mostly too narrow, by up to 1.8 eV."], "caution": "Some of these results are doubtful; see the notes after them.", "structure": {"cell": {"a": 5.401, "b": 6.603, "c": 16.377, "alpha": 80.62, "beta": 81.73, "gamma": 72.74}, "sites": [["Ag", "2i", 0.082, 0.2785, 0.3711], ["Ag", "2i", 0.3876, 0.7396, 0.5227], ["Mn", "2i", 0.2404, 0.0326, 0.1633], ["Mn", "2i", 0.3344, 0.7105, 0.9253], ["Mn", "2i", 0.4833, 0.3736, 0.6937], ["P", "2i", 0.0874, 0.237, 0.583], ["P", "2i", 0.1257, 0.557, 0.1801], ["P", "2i", 0.222, 0.2178, 0.9603], ["P", "2i", 0.3319, 0.9056, 0.7195], ["O", "2i", 0.0188, 0.6762, 0.0938], ["O", "2i", 0.0788, 0.1585, 0.044], ["O", "2i", 0.1096, 0.0532, 0.6626], ["O", "2i", 0.0959, 0.472, 0.7566], ["O", "2i", 0.1741, 0.8578, 0.801], ["O", "2i", 0.1902, 0.1235, 0.5061], ["O", "2i", 0.2026, 0.6492, 0.4108], ["O", "2i", 0.2558, 0.3784, 0.5937], ["O", "2i", 0.2746, 0.6996, 0.2038], ["O", "2i", 0.3107, 0.3445, 0.1581], ["O", "2i", 0.368, 0.3803, 0.964], ["O", "2i", 0.3936, 0.0244, 0.9202], ["O", "2i", 0.4658, 0.7115, 0.6735], ["O", "2i", 0.4772, 0.9684, 0.2742]], "relaxed_in": "r²SCAN+U (U = 1.7 eV on Mn)", "starting_structure": "a measured one from the Crystallography Open Database"}, "values": {"magnetic_order": "antiferromagnetic", "kind_of_order_is_decided_in_this_method": true, "net_moment_μB_per_formula_unit": 0.0, "site_moments_μB": {"Mn1": [4.28, -4.28], "Mn2": [4.25, -4.25], "Mn3": [4.28, -4.28], "O2": [0.03, -0.03], "O5": [0.03, -0.03], "O9": [0.03, -0.03], "O14": [0.03, -0.03]}, "list_of_orders": [{"order": "the ground state's order (spins opposed in all of the Mn1–Mn2 pairs at 3.29 Å, none of the Mn2–Mn2 pairs at 3.61 Å, none of the Mn2–Mn3 pairs at 4.56 Å and all of the Mn3–Mn3 pairs at 6.28 Å)", "energy_meV_per_magnetic_atom": -2.5}, {"order": "spins opposed in all of the Mn1–Mn2 pairs at 3.29 Å, none of the Mn2–Mn2 pairs at 3.61 Å, none of the Mn2–Mn3 pairs at 4.56 Å and none of the Mn3–Mn3 pairs at 6.28 Å", "energy_meV_per_magnetic_atom": -2.5}, {"order": "spins opposed in all of the Mn1–Mn2 pairs at 3.29 Å, all of the Mn2–Mn2 pairs at 3.61 Å, none of the Mn2–Mn3 pairs at 4.56 Å and all of the Mn3–Mn3 pairs at 6.28 Å", "energy_meV_per_magnetic_atom": -1.6}, {"order": "parallel spins", "energy_meV_per_magnetic_atom": 0}]}, "ground_state": {"method": "r²SCAN+U", "program": "dft", "energy_above_hull_meV_per_atom": 0}, "notes_on_the_results": {"notes": ["By their coarse meshes of k-points, the list's energies can be several meV off.", "Spins are opposed in all of the Mn1–Mn2 pairs at 3.29 Å and in none of the Mn1–Mn3 pairs at 3.39 Å. The spins form (1 1 −1) layers 1.2 to 3.1 Å apart, two up and two down.", "This is the lowest state found from 42 collinear starts. The list's distances and energies, per Mn, are from rougher runs with fewer k-points, on the structure relaxed from parallel spins. With the full k-points, and relaxed only where that promised a gain, this state lies 2.5 meV per Mn below parallel spins. Relaxing this order promised next to no gain, so its structure is the one to which the parallel start relaxed. The list leaves out further states, from −1.6 up."]}}